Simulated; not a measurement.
{"formula": "Ca3Mg2Ag7", "space_group": "R-3m", "property": "optical response and colour of a metal", "method": {"name": "r²SCAN", "program": "dft", "known_error": "In our tests on 21 metals, its reflectance near 633 nm missed the measured one by 4 percentage points in the median, but by 19 to 28 in copper, TiN and AuAl₂, and in an earlier test by 38 in VN."}, "notes": ["The spectrum is that of independent particles, without local fields or spin–orbit coupling. The free electrons' damping isn't calculated, but taken as 0.1 eV. The transitions between bands are smeared by 0.1 eV, and their lifetimes, which would smooth peaks and dips, are left out.", "A reflectance is a flat surface's at normal incidence, and the colour is that of its mirror reflection in daylight. They and ε are means over polarisations. The film is free-standing and has that mean ε, and the sunlight is AM1.5G. The sphere is far smaller than the wavelength, and a value for a range is a mean over photon energy.", "r²SCAN puts the filled d bands of Ag too high, so any transitions from them begin too low, in a true metal by some tenths of an eV.", "The lowest plasmon is taken as the first energy at which ε₁ rises through zero with an ε₂ under 2, or under 5 if that zero is sharp. The strongest peak of energy loss can lie far higher."], "values": {"unscreened_plasma_energy_of_free_electrons_eV": 5.26, "least_unscreened_plasma_energy_over_polarisations_eV": 4.77, "polarisation_of_plasmon_and_onset": "along c", "lowest_plasmon_eV": 3.74, "interband_onset_eV": null, "width_of_clear_window_above_plasmon_eV": 0.0, "reflectance_percent": {"450 nm": 76, "550 nm": 83, "633 nm": 86, "650 nm": 86}, "permittivity_at_633_nm": {"ε1": -14, "ε2": 4.7}, "interband_ε2": {"0.5 eV": 131, "0.75 eV": 51, "1 eV": 23, "1.25 eV": 11, "1.5 eV": 6.5, "2 eV": 4.3, "3 eV": 1.7, "5 eV": 4.5}, "plasmonic_quality_−ε1/ε2_at_633_nm": 3.0, "colour_CIELAB": {"L*": 93, "a*": -1, "b*": 5, "C*": 5}, "sunlight_absorbed_by_an_opaque_piece_percent": 16, "daylight_through_a_10_nm_film_percent": 52, "width_of_hyperbolic_range_eV": 0.0, "absorption_of_a_small_sphere_in_water_um2_per_um3": {"400 to 700 nm": 52, "700 to 1350 nm": 1.8}, "mean_interband_ε2_from_800_to_2500_nm": 34}, "structure": {"cell": {"a": 5.775, "c": 27.171}, "sites": [["Ca", "3a", 0, 0, 0], ["Ca", "6c", 0, 0, 0.1397], ["Mg", "6c", 0, 0, 0.3332], ["Ag", "3b", 0, 0, 0.5], ["Ag", "18h", 0.165, 0.835, 0.2501]], "relaxed_in": "r²SCAN", "starting_structure": "a calculated one from the Alexandria database"}, "ground_state": {"method": "r²SCAN", "program": "dft", "energy_above_hull_meV_per_atom": 28, "magnetic_order": "none"}, "notes_on_the_results": {"notes": ["The free electrons' plasma energy is 5.26 eV (4.8 across c and 6.1 along c). The plasmon is given for light polarised along c, where the crystal conducts best. With the transitions between bands, the lowest plasmon lies at 3.74 eV, where that polarisation's ε₁ rises through zero and ε₂, with the free electrons' part, is 2.4. With such a loss a zero counts only if its width is under a fifth of its energy, and this one's width is 0.70 eV. By axis, the lowest plasmons are: none under 8 eV (a zero at 3.72 eV is too damped) across c and 3.74 eV along c.", "Up to 8 eV, the mean ε₂ of the transitions between bands has a local peak of 4.7 at 4.8 eV. For light polarised along c, the ε₂ of the transitions between bands is already over 1 at 0.3 eV, the lowest energy that is looked at, so no onset is given. It is over 1 at the plasmon, so no clear window, in which it would stay under 1, opens there.", "At 633 nm, depending on the polarisation, it reflects 84% across c and 89% along c, a contrast of 5 points.", "Between 0.5 and 5 eV, a small sphere of it in water absorbs with its most prominent peak at 3.04 eV, where its cross-section for each volume is 180 μm² per μm³ and ε is −3.3 + 1.5i for the polarisation that absorbs most. The sphere's plasmon needs ε₁ near −3.5 and a small ε₂.", "From 4.14 eV to 4.36 eV, ε₁ is negative for one polarisation and positive for another. But to count as hyperbolic it has to be larger in size than ε₂ in both, and no such range is 0.05 eV wide. Within that stretch it comes nearest at 4.24 eV, where ε is 0.31 + 3.8i across c and −0.16 + 3.8i along c."]}, "run_times": {"this_property": ["r²SCAN single point with independent-particle optics (12 atoms, 256 k-points, 182 bands, k·p interpolation between the k-points): 2.2 min on 4 vCPUs (AMD EPYC)."]}}